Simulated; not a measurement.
{"material": "amorphous Hf₀.₆Zr₀.₄O₂ on 4H-SiC", "family": "amorphous insulators on GaN and silicon carbide", "design": {"channel": "4H-SiC", "host": "Hf", "guest": "Zr", "share": 0.4, "nitrogen": 0}, "what": "one periodic stack of amorphous Hf₀.₆Zr₀.₄O₂ and 4H-SiC(0001), with two interfaces", "formula": "Hf18Zr12C120H24O72Si120", "method": "Quenched from the melt with the learned potential PET-MAD, and partly relaxed in r²SCAN with the channel's inner planes held. The barriers use this stack's line-up, HSE06 edges for the channel, and dielectric-dependent PBE0 edges for the vibrating glass. The channel is two mirrored halves, whose backs are capped with hydrogen and face each other across a gap.", "check_against_measurements": {"summary": "Barriers for holes were compared with 18 photoemission values from three groups, mostly of simple oxides on GaN. A change of insulator within one group's values was 0.63 eV off, against 1.03 eV for predicting no change, but among the metal oxides alone it was hardly better than predicting no change. Barriers for electrons failed the same check (1.6 eV off, no better than no change), and oxynitrides, the interface's own dipole and the other properties are unchecked.", "properties": {"barrier for holes": {"bar": "missed, with an error in a change of 0.63 eV, where 0.5 was allowed and predicting no change gives 1.03", "least_change_taken_as_resolved": "0.65 eV"}}, "failed": {"barrier for electrons": "an error in a change of 1.63 eV, against a bar of 0.50 and 1.60 for predicting no change"}}, "known_limit": "Against 12 measured cases on GaN and SiC, ten of this method's conduction edges were within about 0.8 eV, as often high as low. MgO's was about 3 eV too low, and that of an oxide of Al and Ti 1.5 eV too high. So a change in the barrier for electrons between insulators was no better than predicting none.", "caveats": ["By our own rule, a cell is partly crystallised if its cations' strongest Bragg peak is over half a perfect crystal's. Glassy ones have 0.15 to 0.4 of it, and some lie between.", "The hybrid's gaps of these glasses can miss those of real films by about 2 eV either way. Silica's is 9.9 eV against a measured 8.9 (Afanas'ev and Stesmans, 2000), and MgO's barriers on GaN are 2.3 eV for holes and 0.1 for electrons, against a measured 1.2 and 2.8 (Supardan and colleagues, 2019)."], "against_photoemission": "This very pair wasn't compared. In the check's HfO₂ on 4H-SiC, the insulator's conduction edge over the channel's valence edge is 0.23 eV above one group's measured value, and the barrier for holes is 0.57 eV above one group's measured value. This design may miss by another amount.", "quench_ps": 14.1, "partly_crystallised": false, "strongest_bragg_peak_of_the_cations": 0.396, "barriers_ev": {"electrons": 0.32, "holes": 2.34}, "r2scan_gap_at_one_k_point_ev": 2.744, "largest_force_left_ev_angstrom": 0.08, "structure_from_learned_potential": {"lattice_angstrom": [[9.228, 5.328, 0.0], [-9.228, 5.328, 0.0], [0.0, 0.0, 43.662]], "sites_fractional": [["Si", 0.0025, 0.5101, 0.6281], ["Si", 0.1661, 0.8383, 0.6279], ["Si", 0.9977, 0.0035, 0.6288], ["Si", 0.1664, 0.3341, 0.6289], ["Si", 0.3348, 0.6718, 0.6289], ["Si", 0.3333, 0.1699, 0.6277], ["Si", 0.499, 0.4997, 0.6276], ["Si", 0.6624, 0.8368, 0.6284], ["Si", 0.4994, 0.0048, 0.6267], ["Si", 0.6682, 0.337, 0.6277], ["Si", 0.8297, 0.6696, 0.6292], ["Si", 0.8327, 0.1757, 0.6281], ["C", 0.169, 0.6722, 0.6137], ["C", 0.3322, 0.0036, 0.6132], ["C", 0.165, 0.1683, 0.6136], ["C", 0.3322, 0.5019, 0.6146], ["C", 0.4992, 0.8365, 0.613], ["C", 0.5007, 0.3354, 0.6132], ["C", 0.6644, 0.6701, 0.614], ["C", 0.8308, 0.0046, 0.6147], ["C", 0.667, 0.1706, 0.6129], ["C", 0.8341, 0.5059, 0.6135], ["C", 0.997, 0.836, 0.6144], ["C", 0.002, 0.3398, 0.6143], ["Si", 0.1671, 0.6675, 0.5703], ["Si", 0.3329, 0.0006, 0.57], ["Si", 0.1662, 0.1668, 0.5703], ["Si", 0.3328, 0.5001, 0.5706], ["Si", 0.4999, 0.8336, 0.57], ["Si", 0.5002, 0.3336, 0.5701], ["Si", 0.6664, 0.6673, 0.5704], ["Si", 0.8325, 0.0008, 0.5706], ["Si", 0.6669, 0.1673, 0.5699], ["Si", 0.8336, 0.5014, 0.5703], ["Si", 0.9992, 0.8336, 0.5706], ["Si", 0.0005, 0.3345, 0.5705], ["C", 0.1667, 0.5, 0.5557], ["C", 0.3333, 0.8333, 0.5557], ["C", 0.1667, 1.0, 0.5557], ["C", 0.3333, 0.3333, 0.5557], ["C", 0.5, 0.6667, 0.5557], ["C", 0.5, 0.1667, 0.5557], ["C", 0.6667, 0.5, 0.5557], ["C", 0.8333, 0.8333, 0.5557], ["C", 0.6667, 1.0, 0.5557], ["C", 0.8333, 0.3333, 0.5557], ["C", 0.0, 0.6667, 0.5557], ["C", 0.0, 0.1667, 0.5557], ["Si", 0.1667, 0.5, 0.5123], ["Si", 0.3333, 0.8333, 0.5123], ["Si", 0.1667, 1.0, 0.5123], ["Si", 0.3333, 0.3333, 0.5123], ["Si", 0.5, 0.6667, 0.5123], ["Si", 0.5, 0.1667, 0.5123], ["Si", 0.6667, 0.5, 0.5123], ["Si", 0.8333, 0.8333, 0.5123], ["Si", 0.6667, 1.0, 0.5123], ["Si", 0.8333, 0.3333, 0.5123], ["Si", 0.0, 0.6667, 0.5123], ["Si", 0.0, 0.1667, 0.5123], ["C", 0.1667, 0.6667, 0.4979], ["C", 0.3333, 0.0, 0.4979], ["C", 0.1667, 0.1667, 0.4979], ["C", 0.3333, 0.5, 0.4979], ["C", 0.5, 0.8333, 0.4979], ["C", 0.5, 0.3333, 0.4979], ["C", 0.6667, 0.6667, 0.4979], ["C", 0.8333, 0.0, 0.4979], ["C", 0.6667, 0.1667, 0.4979], ["C", 0.8333, 0.5, 0.4979], ["C", 0.0, 0.8333, 0.4979], ["C", 0.0, 0.3333, 0.4979], ["Si", 0.1667, 0.6667, 0.4546], ["Si", 0.3333, 0.0, 0.4546], ["Si", 0.1667, 0.1667, 0.4546], ["Si", 0.3333, 0.5, 0.4546], ["Si", 0.5, 0.8333, 0.4546], ["Si", 0.5, 0.3333, 0.4546], ["Si", 0.6667, 0.6667, 0.4546], ["Si", 0.8333, 0.0, 0.4546], ["Si", 0.6667, 0.1667, 0.4546], ["Si", 0.8333, 0.5, 0.4546], ["Si", 0.0, 0.8333, 0.4546], ["Si", 0.0, 0.3333, 0.4546], ["C", 1.0, 0.5, 0.4404], ["C", 0.1667, 0.8333, 0.4404], ["C", 0.0, 0.0, 0.4404], ["C", 0.1667, 0.3333, 0.4404], ["C", 0.3333, 0.6667, 0.4404], ["C", 0.3333, 0.1667, 0.4404], ["C", 0.5, 0.5, 0.4404], ["C", 0.6667, 0.8333, 0.4404], ["C", 0.5, 1.0, 0.4404], ["C", 0.6667, 0.3333, 0.4404], ["C", 0.8333, 0.6667, 0.4404], ["C", 0.8333, 0.1667, 0.4404], ["Si", 1.0, 0.5, 0.397], ["Si", 0.1667, 0.8333, 0.397], ["Si", 0.0, 0.0, 0.397], ["Si", 0.1667, 0.3333, 0.397], ["Si", 0.3333, 0.6667, 0.397], ["Si", 0.3333, 0.1667, 0.397], ["Si", 0.5, 0.5, 0.397], ["Si", 0.6667, 0.8333, 0.397], ["Si", 0.5, 1.0, 0.397], ["Si", 0.6667, 0.3333, 0.397], ["Si", 0.8333, 0.6667, 0.397], ["Si", 0.8333, 0.1667, 0.397], ["C", 0.1667, 0.6667, 0.3825], ["C", 0.3333, 0.0, 0.3825], ["C", 0.1667, 0.1667, 0.3825], ["C", 0.3333, 0.5, 0.3825], ["C", 0.5, 0.8333, 0.3825], ["C", 0.5, 0.3333, 0.3825], ["C", 0.6667, 0.6667, 0.3825], ["C", 0.8333, 0.0, 0.3825], ["C", 0.6667, 0.1667, 0.3825], ["C", 0.8333, 0.5, 0.3825], ["C", 0.0, 0.8333, 0.3825], ["C", 0.0, 0.3333, 0.3825], ["H", 0.1667, 0.6667, 0.358], ["H", 0.3333, 0.0, 0.358], ["H", 0.1667, 0.1667, 0.358], ["H", 0.3333, 0.5, 0.358], ["H", 0.5, 0.8333, 0.358], ["H", 0.5, 0.3333, 0.358], ["H", 0.6667, 0.6667, 0.358], ["H", 0.8333, 0.0, 0.358], ["H", 0.6667, 0.1667, 0.358], ["H", 0.8333, 0.5, 0.358], ["H", 0.0, 0.8333, 0.358], ["H", 0.0, 0.3333, 0.358], ["Si", 0.0014, 0.5006, 0.9988], ["Si", 0.1665, 0.8349, 0.0008], ["Si", 0.9992, 0.0008, 0.0006], ["Si", 0.1665, 0.3323, 0.9983], ["Si", 0.3343, 0.6694, 0.9993], ["Si", 0.3354, 0.168, 0.0002], ["Si", 0.5017, 0.5003, 0.9997], ["Si", 0.6661, 0.833, 0.0005], ["Si", 0.5027, 0.0028, 0.0015], ["Si", 0.6688, 0.3335, 0.9998], ["Si", 0.8341, 0.6671, 0.0009], ["Si", 0.8331, 0.1663, 0.9992], ["C", 0.1671, 0.667, 0.0139], ["C", 0.3335, 0.0008, 0.0147], ["C", 0.1677, 0.1683, 0.014], ["C", 0.3329, 0.5006, 0.013], ["C", 0.4994, 0.8333, 0.0147], ["C", 0.5023, 0.3348, 0.0142], ["C", 0.6666, 0.6663, 0.0145], ["C", 0.8323, 0.0005, 0.0144], ["C", 0.6693, 0.1679, 0.0147], ["C", 0.8357, 0.5002, 0.0143], ["C", 0.0009, 0.8349, 0.0147], ["C", 0.001, 0.3336, 0.0131], ["Si", 0.1666, 0.6664, 0.0575], ["Si", 0.3332, 0.0002, 0.0578], ["Si", 0.1669, 0.1674, 0.0574], ["Si", 0.3329, 0.5, 0.0571], ["Si", 0.4997, 0.833, 0.0578], ["Si", 0.5006, 0.3338, 0.0575], ["Si", 0.6664, 0.6664, 0.0577], ["Si", 0.8329, 0.0003, 0.0576], ["Si", 0.6675, 0.167, 0.0577], ["Si", 0.8339, 0.4998, 0.0575], ["Si", 0.0002, 0.8337, 0.0578], ["Si", 0.0003, 0.3335, 0.0571], ["C", 0.1667, 0.5, 0.072], ["C", 0.3333, 0.8333, 0.072], ["C", 0.1667, 1.0, 0.072], ["C", 0.3333, 0.3333, 0.072], ["C", 0.5, 0.6667, 0.072], ["C", 0.5, 0.1667, 0.072], ["C", 0.6667, 0.5, 0.072], ["C", 0.8333, 0.8333, 0.072], ["C", 0.6667, 1.0, 0.072], ["C", 0.8333, 0.3333, 0.072], ["C", 0.0, 0.6667, 0.072], ["C", 0.0, 0.1667, 0.072], ["Si", 0.1667, 0.5, 0.1153], ["Si", 0.3333, 0.8333, 0.1153], ["Si", 0.1667, 1.0, 0.1153], ["Si", 0.3333, 0.3333, 0.1153], ["Si", 0.5, 0.6667, 0.1153], ["Si", 0.5, 0.1667, 0.1153], ["Si", 0.6667, 0.5, 0.1153], ["Si", 0.8333, 0.8333, 0.1153], ["Si", 0.6667, 1.0, 0.1153], ["Si", 0.8333, 0.3333, 0.1153], ["Si", 0.0, 0.6667, 0.1153], ["Si", 0.0, 0.1667, 0.1153], ["C", 0.1667, 0.6667, 0.1298], ["C", 0.3333, 0.0, 0.1298], ["C", 0.1667, 0.1667, 0.1298], ["C", 0.3333, 0.5, 0.1298], ["C", 0.5, 0.8333, 0.1298], ["C", 0.5, 0.3333, 0.1298], ["C", 0.6667, 0.6667, 0.1298], ["C", 0.8333, 0.0, 0.1298], ["C", 0.6667, 0.1667, 0.1298], ["C", 0.8333, 0.5, 0.1298], ["C", 0.0, 0.8333, 0.1298], ["C", 0.0, 0.3333, 0.1298], ["Si", 0.1667, 0.6667, 0.173], ["Si", 0.3333, 0.0, 0.173], ["Si", 0.1667, 0.1667, 0.173], ["Si", 0.3333, 0.5, 0.173], ["Si", 0.5, 0.8333, 0.173], ["Si", 0.5, 0.3333, 0.173], ["Si", 0.6667, 0.6667, 0.173], ["Si", 0.8333, 0.0, 0.173], ["Si", 0.6667, 0.1667, 0.173], ["Si", 0.8333, 0.5, 0.173], ["Si", 0.0, 0.8333, 0.173], ["Si", 0.0, 0.3333, 0.173], ["C", 1.0, 0.5, 0.1873], ["C", 0.1667, 0.8333, 0.1873], ["C", 0.0, 0.0, 0.1873], ["C", 0.1667, 0.3333, 0.1873], ["C", 0.3333, 0.6667, 0.1873], ["C", 0.3333, 0.1667, 0.1873], ["C", 0.5, 0.5, 0.1873], ["C", 0.6667, 0.8333, 0.1873], ["C", 0.5, 1.0, 0.1873], ["C", 0.6667, 0.3333, 0.1873], ["C", 0.8333, 0.6667, 0.1873], ["C", 0.8333, 0.1667, 0.1873], ["Si", 1.0, 0.5, 0.2307], ["Si", 0.1667, 0.8333, 0.2307], ["Si", 0.0, 0.0, 0.2307], ["Si", 0.1667, 0.3333, 0.2307], ["Si", 0.3333, 0.6667, 0.2307], ["Si", 0.3333, 0.1667, 0.2307], ["Si", 0.5, 0.5, 0.2307], ["Si", 0.6667, 0.8333, 0.2307], ["Si", 0.5, 1.0, 0.2307], ["Si", 0.6667, 0.3333, 0.2307], ["Si", 0.8333, 0.6667, 0.2307], ["Si", 0.8333, 0.1667, 0.2307], ["C", 0.1667, 0.6667, 0.2451], ["C", 0.3333, 0.0, 0.2451], ["C", 0.1667, 0.1667, 0.2451], ["C", 0.3333, 0.5, 0.2451], ["C", 0.5, 0.8333, 0.2451], ["C", 0.5, 0.3333, 0.2451], ["C", 0.6667, 0.6667, 0.2451], ["C", 0.8333, 0.0, 0.2451], ["C", 0.6667, 0.1667, 0.2451], ["C", 0.8333, 0.5, 0.2451], ["C", 0.0, 0.8333, 0.2451], ["C", 0.0, 0.3333, 0.2451], ["H", 0.1667, 0.6667, 0.2696], ["H", 0.3333, 0.0, 0.2696], ["H", 0.1667, 0.1667, 0.2696], ["H", 0.3333, 0.5, 0.2696], ["H", 0.5, 0.8333, 0.2696], ["H", 0.5, 0.3333, 0.2696], ["H", 0.6667, 0.6667, 0.2696], ["H", 0.8333, 0.0, 0.2696], ["H", 0.6667, 0.1667, 0.2696], ["H", 0.8333, 0.5, 0.2696], ["H", 0.0, 0.8333, 0.2696], ["H", 0.0, 0.3333, 0.2696], ["O", 0.8534, 0.0206, 0.7311], ["O", 0.1688, 0.687, 0.9142], ["Hf", 0.7865, 0.3087, 0.8096], ["Hf", 0.02, 0.7196, 0.816], ["O", 0.6626, 0.3353, 0.8405], ["Hf", 0.2358, 0.473, 0.8298], ["O", 0.1648, 0.3278, 0.9596], ["O", 0.9957, 0.9841, 0.8518], ["O", 0.4857, 0.7782, 0.7853], ["O", 0.8089, 0.9872, 0.8996], ["O", 0.4681, 0.5079, 0.7201], ["O", 0.3473, 0.687, 0.6662], ["O", 0.5969, 0.5732, 0.7787], ["O", 0.8458, 0.2017, 0.6665], ["Zr", 0.9772, 0.1583, 0.6938], ["O", 0.0074, 0.5043, 0.9605], ["O", 0.6481, 0.8287, 0.6673], ["O", 0.188, 0.8637, 0.7927], ["O", 0.5963, 0.0542, 0.7225], ["O", 0.3443, 0.4956, 0.9163], ["Zr", 0.4462, 0.5989, 0.7576], ["Hf", 0.9761, 0.6806, 0.932], ["O", 0.4645, 0.8155, 0.9043], ["Hf", 0.9388, 0.919, 0.7555], ["Hf", 0.7882, 0.3056, 0.929], ["O", 0.2232, 0.6711, 0.8241], ["O", 0.45, 0.9164, 0.8465], ["O", 0.6593, 0.147, 0.9015], ["Hf", 0.6452, 0.0002, 0.8726], ["O", 0.6717, 0.8328, 0.8503], ["Zr", 0.5309, 0.682, 0.9314], ["O", 0.3421, 0.1767, 0.963], ["O", 0.0166, 0.3478, 0.8092], ["O", 0.4996, 0.0033, 0.9643], ["O", 0.6841, 0.3381, 0.6645], ["Zr", 0.3357, 0.3118, 0.6971], ["Zr", 0.546, 0.1965, 0.7435], ["O", 0.9513, 0.5817, 0.726], ["O", 0.654, 0.8217, 0.9634], ["O", 0.2089, 0.5415, 0.8729], ["Zr", 0.7856, 0.5456, 0.7573], ["O", 0.1656, 0.1578, 0.9091], ["Hf", 0.2706, 0.7549, 0.8705], ["Hf", 0.6615, 0.9754, 0.7588], ["O", 0.689, 0.3901, 0.7227], ["O", 0.56, 0.7837, 0.7274], ["Hf", 0.4652, 0.8572, 0.6942], ["O", 0.48, 0.3359, 0.8971], ["Hf", 0.4911, 0.3462, 0.8525], ["O", 0.5218, 0.0435, 0.7796], ["O", 0.4503, 0.5083, 0.834], ["O", 0.9928, 0.8455, 0.9059], ["Zr", 0.9692, 0.1162, 0.9299], ["Zr", 0.04, 0.2907, 0.7611], ["Hf", 0.1806, 0.0197, 0.8763], ["O", 0.8605, 0.4989, 0.91], ["Zr", 0.6532, 0.6695, 0.6934], ["O", 0.1227, 0.8097, 0.8566], ["Hf", 0.8467, 0.3933, 0.6942], ["O", 0.3098, 0.9589, 0.8994], ["O", 0.1675, 0.8298, 0.9626], ["O", 0.382, 0.2053, 0.7294], ["O", 0.3353, 0.1821, 0.6649], ["O", 0.1653, 0.3194, 0.6672], ["O", 0.6572, 0.3397, 0.7786], ["O", 0.9809, 0.3064, 0.9126], ["O", 0.4999, 0.0046, 0.6637], ["O", 0.8887, 0.7493, 0.7857], ["Hf", 0.3729, 0.872, 0.8029], ["O", 0.6764, 0.3277, 0.9628], ["O", 0.8099, 0.1826, 0.7749], ["O", 0.991, 0.0063, 0.9636], ["O", 0.9115, 0.5227, 0.7959], ["O", 0.7815, 0.7147, 0.7312], ["O", 0.3366, 0.6795, 0.9606], ["O", 0.8149, 0.6854, 0.8409], ["O", 0.0399, 0.117, 0.7828], ["O", 0.0026, 0.5254, 0.6659], ["O", 0.7698, 0.9043, 0.7887], ["O", 0.331, 0.1491, 0.8473], ["Hf", 0.6825, 0.72, 0.8136], ["Zr", 0.9716, 0.1329, 0.8265], ["O", 0.839, 0.1703, 0.961], ["O", 0.1609, 0.8409, 0.6649], ["O", 0.6668, 0.6659, 0.905], ["Zr", 0.8214, 0.8091, 0.8788], ["Hf", 0.1075, 0.7713, 0.7067], ["Hf", 0.3545, 0.3163, 0.9313], ["O", 0.7849, 0.1393, 0.8403], ["O", 0.8119, 0.6694, 0.6671], ["O", 0.4951, 0.4988, 0.9617], ["O", 0.1485, 0.2491, 0.7249], ["Hf", 0.3497, 0.8756, 0.936], ["O", 0.9882, 0.0148, 0.6662], ["O", 0.8435, 0.6698, 0.964], ["O", 0.4993, 0.4933, 0.6657], ["Zr", 0.1577, 0.4908, 0.9235], ["O", 0.2953, 0.8056, 0.7212], ["O", 0.0836, 0.9155, 0.7293], ["O", 0.1514, 0.2758, 0.8465], ["O", 0.2494, 0.4659, 0.7765], ["O", 0.9441, 0.3128, 0.7219]]}, "structure_after_r2scan": {"lattice_angstrom": [[9.228, 5.328, 0.0], [-9.228, 5.328, 0.0], [0.0, 0.0, 43.662]], "sites_fractional": [["Si", 0.0027, 0.5081, 0.6281], ["Si", 0.1665, 0.8362, 0.6274], ["Si", 0.9984, 0.001, 0.6281], ["Si", 0.167, 0.3317, 0.6287], ["Si", 0.3345, 0.6693, 0.6283], ["Si", 0.3339, 0.1677, 0.6271], ["Si", 0.4993, 0.4979, 0.6274], ["Si", 0.6626, 0.8336, 0.6281], ["Si", 0.4994, 0.0021, 0.6267], ["Si", 0.6693, 0.3351, 0.6275], ["Si", 0.8304, 0.6678, 0.6287], ["Si", 0.8331, 0.1728, 0.6278], ["C", 0.1687, 0.6699, 0.6135], ["C", 0.3328, 0.0016, 0.613], ["C", 0.1656, 0.1664, 0.6132], ["C", 0.3324, 0.4999, 0.6144], ["C", 0.4996, 0.8345, 0.6129], ["C", 0.5016, 0.334, 0.6131], ["C", 0.6648, 0.6679, 0.6138], ["C", 0.8309, 0.0022, 0.6146], ["C", 0.667, 0.1683, 0.6129], ["C", 0.8347, 0.5041, 0.6135], ["C", 0.9977, 0.8341, 0.6141], ["C", 0.0022, 0.338, 0.6144], ["Si", 0.167, 0.667, 0.5702], ["Si", 0.333, 0.0002, 0.57], ["Si", 0.1663, 0.1664, 0.5702], ["Si", 0.3328, 0.4997, 0.5705], ["Si", 0.5, 0.8333, 0.57], ["Si", 0.5005, 0.3334, 0.57], ["Si", 0.6663, 0.6668, 0.5703], ["Si", 0.8323, 0.0002, 0.5705], ["Si", 0.6668, 0.1668, 0.5699], ["Si", 0.8337, 0.5011, 0.5703], ["Si", 0.9993, 0.8332, 0.5704], ["Si", 0.0006, 0.3343, 0.5705], ["C", 0.1667, 0.5, 0.5557], ["C", 0.3333, 0.8333, 0.5557], ["C", 0.1667, 1.0, 0.5557], ["C", 0.3333, 0.3333, 0.5557], ["C", 0.5, 0.6667, 0.5557], ["C", 0.5, 0.1667, 0.5557], ["C", 0.6667, 0.5, 0.5557], ["C", 0.8333, 0.8333, 0.5557], ["C", 0.6667, 1.0, 0.5557], ["C", 0.8333, 0.3333, 0.5557], ["C", 0.0, 0.6667, 0.5557], ["C", 0.0, 0.1667, 0.5557], ["Si", 0.1667, 0.5, 0.5123], ["Si", 0.3333, 0.8333, 0.5123], ["Si", 0.1667, 1.0, 0.5123], ["Si", 0.3333, 0.3333, 0.5123], ["Si", 0.5, 0.6667, 0.5123], ["Si", 0.5, 0.1667, 0.5123], ["Si", 0.6667, 0.5, 0.5123], ["Si", 0.8333, 0.8333, 0.5123], ["Si", 0.6667, 1.0, 0.5123], ["Si", 0.8333, 0.3333, 0.5123], ["Si", 0.0, 0.6667, 0.5123], ["Si", 0.0, 0.1667, 0.5123], ["C", 0.1667, 0.6667, 0.4979], ["C", 0.3333, 0.0, 0.4979], ["C", 0.1667, 0.1667, 0.4979], ["C", 0.3333, 0.5, 0.4979], ["C", 0.5, 0.8333, 0.4979], ["C", 0.5, 0.3333, 0.4979], ["C", 0.6667, 0.6667, 0.4979], ["C", 0.8333, 0.0, 0.4979], ["C", 0.6667, 0.1667, 0.4979], ["C", 0.8333, 0.5, 0.4979], ["C", 0.0, 0.8333, 0.4979], ["C", 0.0, 0.3333, 0.4979], ["Si", 0.1667, 0.6667, 0.4546], ["Si", 0.3333, 0.0, 0.4546], ["Si", 0.1667, 0.1667, 0.4546], ["Si", 0.3333, 0.5, 0.4546], ["Si", 0.5, 0.8333, 0.4546], ["Si", 0.5, 0.3333, 0.4546], ["Si", 0.6667, 0.6667, 0.4546], ["Si", 0.8333, 0.0, 0.4546], ["Si", 0.6667, 0.1667, 0.4546], ["Si", 0.8333, 0.5, 0.4546], ["Si", 0.0, 0.8333, 0.4546], ["Si", 0.0, 0.3333, 0.4546], ["C", 1.0, 0.5, 0.4404], ["C", 0.1667, 0.8333, 0.4404], ["C", 0.0, 0.0, 0.4404], ["C", 0.1667, 0.3333, 0.4404], ["C", 0.3333, 0.6667, 0.4404], ["C", 0.3333, 0.1667, 0.4404], ["C", 0.5, 0.5, 0.4404], ["C", 0.6667, 0.8333, 0.4404], ["C", 0.5, 1.0, 0.4404], ["C", 0.6667, 0.3333, 0.4404], ["C", 0.8333, 0.6667, 0.4404], ["C", 0.8333, 0.1667, 0.4404], ["Si", 1.0, 0.5, 0.397], ["Si", 0.1667, 0.8333, 0.397], ["Si", 0.0, 0.0, 0.397], ["Si", 0.1667, 0.3333, 0.397], ["Si", 0.3333, 0.6667, 0.397], ["Si", 0.3333, 0.1667, 0.397], ["Si", 0.5, 0.5, 0.397], ["Si", 0.6667, 0.8333, 0.397], ["Si", 0.5, 1.0, 0.397], ["Si", 0.6667, 0.3333, 0.397], ["Si", 0.8333, 0.6667, 0.397], ["Si", 0.8333, 0.1667, 0.397], ["C", 0.1667, 0.6667, 0.3825], ["C", 0.3333, 0.0, 0.3825], ["C", 0.1667, 0.1667, 0.3825], ["C", 0.3333, 0.5, 0.3825], ["C", 0.5, 0.8333, 0.3825], ["C", 0.5, 0.3333, 0.3825], ["C", 0.6667, 0.6667, 0.3825], ["C", 0.8333, 0.0, 0.3825], ["C", 0.6667, 0.1667, 0.3825], ["C", 0.8333, 0.5, 0.3825], ["C", 0.0, 0.8333, 0.3825], ["C", 0.0, 0.3333, 0.3825], ["H", 0.1667, 0.6667, 0.358], ["H", 0.3333, 0.0, 0.358], ["H", 0.1667, 0.1667, 0.358], ["H", 0.3333, 0.5, 0.358], ["H", 0.5, 0.8333, 0.358], ["H", 0.5, 0.3333, 0.358], ["H", 0.6667, 0.6667, 0.358], ["H", 0.8333, 0.0, 0.358], ["H", 0.6667, 0.1667, 0.358], ["H", 0.8333, 0.5, 0.358], ["H", 0.0, 0.8333, 0.358], ["H", 0.0, 0.3333, 0.358], ["Si", 0.0004, 0.4979, 0.999], ["Si", 0.1659, 0.832, 0.0005], ["Si", 0.998, 0.9977, 0.0006], ["Si", 0.1651, 0.3291, 0.9984], ["Si", 0.3336, 0.6666, 0.9993], ["Si", 0.334, 0.1648, 0.0002], ["Si", 0.5003, 0.4968, 0.9996], ["Si", 0.665, 0.8301, 0.0001], ["Si", 0.5014, 0.0001, 0.0011], ["Si", 0.6677, 0.3308, 0.9995], ["Si", 0.8332, 0.6644, 0.0006], ["Si", 0.8318, 0.1632, 0.9992], ["C", 0.1665, 0.6647, 0.0138], ["C", 0.3327, 0.9983, 0.0145], ["C", 0.1665, 0.1653, 0.014], ["C", 0.3321, 0.498, 0.0128], ["C", 0.4991, 0.8314, 0.0144], ["C", 0.5012, 0.332, 0.0141], ["C", 0.6658, 0.6638, 0.0142], ["C", 0.8313, 0.9977, 0.0142], ["C", 0.6679, 0.1654, 0.0145], ["C", 0.8345, 0.4978, 0.0141], ["C", 0.0001, 0.8324, 0.0145], ["C", 0.9999, 0.3311, 0.0131], ["Si", 0.1666, 0.6661, 0.0574], ["Si", 0.3329, 0.9996, 0.0577], ["Si", 0.1666, 0.1668, 0.0574], ["Si", 0.3327, 0.4995, 0.057], ["Si", 0.4996, 0.8327, 0.0576], ["Si", 0.5005, 0.3333, 0.0574], ["Si", 0.6663, 0.6659, 0.0575], ["Si", 0.8325, 0.9997, 0.0575], ["Si", 0.6672, 0.1665, 0.0576], ["Si", 0.8336, 0.4993, 0.0574], ["Si", 0.0002, 0.8333, 0.0577], ["Si", 1.0, 0.3329, 0.0571], ["C", 0.1667, 0.5, 0.072], ["C", 0.3333, 0.8333, 0.072], ["C", 0.1667, 1.0, 0.072], ["C", 0.3333, 0.3333, 0.072], ["C", 0.5, 0.6667, 0.072], ["C", 0.5, 0.1667, 0.072], ["C", 0.6667, 0.5, 0.072], ["C", 0.8333, 0.8333, 0.072], ["C", 0.6667, 1.0, 0.072], ["C", 0.8333, 0.3333, 0.072], ["C", 0.0, 0.6667, 0.072], ["C", 0.0, 0.1667, 0.072], ["Si", 0.1667, 0.5, 0.1153], ["Si", 0.3333, 0.8333, 0.1153], ["Si", 0.1667, 1.0, 0.1153], ["Si", 0.3333, 0.3333, 0.1153], ["Si", 0.5, 0.6667, 0.1153], ["Si", 0.5, 0.1667, 0.1153], ["Si", 0.6667, 0.5, 0.1153], ["Si", 0.8333, 0.8333, 0.1153], ["Si", 0.6667, 1.0, 0.1153], ["Si", 0.8333, 0.3333, 0.1153], ["Si", 0.0, 0.6667, 0.1153], ["Si", 0.0, 0.1667, 0.1153], ["C", 0.1667, 0.6667, 0.1298], ["C", 0.3333, 0.0, 0.1298], ["C", 0.1667, 0.1667, 0.1298], ["C", 0.3333, 0.5, 0.1298], ["C", 0.5, 0.8333, 0.1298], ["C", 0.5, 0.3333, 0.1298], ["C", 0.6667, 0.6667, 0.1298], ["C", 0.8333, 0.0, 0.1298], ["C", 0.6667, 0.1667, 0.1298], ["C", 0.8333, 0.5, 0.1298], ["C", 0.0, 0.8333, 0.1298], ["C", 0.0, 0.3333, 0.1298], ["Si", 0.1667, 0.6667, 0.173], ["Si", 0.3333, 0.0, 0.173], ["Si", 0.1667, 0.1667, 0.173], ["Si", 0.3333, 0.5, 0.173], ["Si", 0.5, 0.8333, 0.173], ["Si", 0.5, 0.3333, 0.173], ["Si", 0.6667, 0.6667, 0.173], ["Si", 0.8333, 0.0, 0.173], ["Si", 0.6667, 0.1667, 0.173], ["Si", 0.8333, 0.5, 0.173], ["Si", 0.0, 0.8333, 0.173], ["Si", 0.0, 0.3333, 0.173], ["C", 1.0, 0.5, 0.1873], ["C", 0.1667, 0.8333, 0.1873], ["C", 0.0, 0.0, 0.1873], ["C", 0.1667, 0.3333, 0.1873], ["C", 0.3333, 0.6667, 0.1873], ["C", 0.3333, 0.1667, 0.1873], ["C", 0.5, 0.5, 0.1873], ["C", 0.6667, 0.8333, 0.1873], ["C", 0.5, 1.0, 0.1873], ["C", 0.6667, 0.3333, 0.1873], ["C", 0.8333, 0.6667, 0.1873], ["C", 0.8333, 0.1667, 0.1873], ["Si", 1.0, 0.5, 0.2307], ["Si", 0.1667, 0.8333, 0.2307], ["Si", 0.0, 0.0, 0.2307], ["Si", 0.1667, 0.3333, 0.2307], ["Si", 0.3333, 0.6667, 0.2307], ["Si", 0.3333, 0.1667, 0.2307], ["Si", 0.5, 0.5, 0.2307], ["Si", 0.6667, 0.8333, 0.2307], ["Si", 0.5, 1.0, 0.2307], ["Si", 0.6667, 0.3333, 0.2307], ["Si", 0.8333, 0.6667, 0.2307], ["Si", 0.8333, 0.1667, 0.2307], ["C", 0.1667, 0.6667, 0.2451], ["C", 0.3333, 0.0, 0.2451], ["C", 0.1667, 0.1667, 0.2451], ["C", 0.3333, 0.5, 0.2451], ["C", 0.5, 0.8333, 0.2451], ["C", 0.5, 0.3333, 0.2451], ["C", 0.6667, 0.6667, 0.2451], ["C", 0.8333, 0.0, 0.2451], ["C", 0.6667, 0.1667, 0.2451], ["C", 0.8333, 0.5, 0.2451], ["C", 0.0, 0.8333, 0.2451], ["C", 0.0, 0.3333, 0.2451], ["H", 0.1667, 0.6667, 0.2696], ["H", 0.3333, 0.0, 0.2696], ["H", 0.1667, 0.1667, 0.2696], ["H", 0.3333, 0.5, 0.2696], ["H", 0.5, 0.8333, 0.2696], ["H", 0.5, 0.3333, 0.2696], ["H", 0.6667, 0.6667, 0.2696], ["H", 0.8333, 0.0, 0.2696], ["H", 0.6667, 0.1667, 0.2696], ["H", 0.8333, 0.5, 0.2696], ["H", 0.0, 0.8333, 0.2696], ["H", 0.0, 0.3333, 0.2696], ["O", 0.8574, 0.0066, 0.7299], ["O", 0.1675, 0.6779, 0.9141], ["Hf", 0.7859, 0.2935, 0.8094], ["Hf", 0.0239, 0.7076, 0.8156], ["O", 0.6564, 0.3149, 0.8396], ["Hf", 0.2262, 0.4497, 0.8318], ["O", 0.162, 0.3221, 0.9596], ["O", 0.9915, 0.9645, 0.8502], ["O", 0.4976, 0.7655, 0.7857], ["O", 0.8087, 0.9753, 0.8988], ["O", 0.477, 0.4959, 0.7208], ["O", 0.3457, 0.6818, 0.6656], ["O", 0.601, 0.5611, 0.7796], ["O", 0.8469, 0.1963, 0.6663], ["Zr", 0.9805, 0.1522, 0.6932], ["O", 0.0062, 0.4998, 0.9605], ["O", 0.6468, 0.8213, 0.667], ["O", 0.1933, 0.8464, 0.7919], ["O", 0.6042, 0.045, 0.7219], ["O", 0.341, 0.4866, 0.9161], ["Zr", 0.4479, 0.5836, 0.758], ["Hf", 0.9752, 0.6704, 0.9325], ["O", 0.4634, 0.8057, 0.9039], ["Hf", 0.947, 0.9075, 0.754], ["Hf", 0.7838, 0.2964, 0.9289], ["O", 0.2279, 0.6556, 0.8242], ["O", 0.4509, 0.904, 0.8462], ["O", 0.6592, 0.1367, 0.901], ["Hf", 0.6446, 0.9874, 0.8728], ["O", 0.6706, 0.8185, 0.8493], ["Zr", 0.5284, 0.6721, 0.9318], ["O", 0.3384, 0.1701, 0.963], ["O", 0.0157, 0.3308, 0.8088], ["O", 0.4971, 0.9986, 0.9638], ["O", 0.6881, 0.3377, 0.6642], ["Zr", 0.3391, 0.3043, 0.6967], ["Zr", 0.5457, 0.1802, 0.7432], ["O", 0.9511, 0.5682, 0.726], ["O", 0.653, 0.817, 0.9628], ["O", 0.1999, 0.5262, 0.8735], ["Zr", 0.7879, 0.5313, 0.7573], ["O", 0.1597, 0.1467, 0.9092], ["Hf", 0.2703, 0.7431, 0.8705], ["Hf", 0.6673, 0.9635, 0.7582], ["O", 0.6907, 0.3745, 0.723], ["O", 0.5611, 0.7705, 0.727], ["Hf", 0.4701, 0.8493, 0.6933], ["O", 0.4725, 0.3179, 0.8974], ["Hf", 0.4849, 0.3251, 0.8527], ["O", 0.5246, 0.0258, 0.7789], ["O", 0.4301, 0.4733, 0.8348], ["O", 0.9904, 0.8311, 0.905], ["Zr", 0.9639, 0.1071, 0.93], ["Zr", 0.0458, 0.2807, 0.7608], ["Hf", 0.1746, 0.0072, 0.8765], ["O", 0.8593, 0.4899, 0.9098], ["Zr", 0.6561, 0.6626, 0.6936], ["O", 0.1237, 0.797, 0.856], ["Hf", 0.8473, 0.3817, 0.6939], ["O", 0.3073, 0.9485, 0.8988], ["O", 0.1669, 0.8245, 0.9622], ["O", 0.3857, 0.1936, 0.728], ["O", 0.3364, 0.1772, 0.6642], ["O", 0.1659, 0.3144, 0.6669], ["O", 0.6593, 0.3233, 0.7782], ["O", 0.977, 0.2983, 0.9129], ["O", 0.5003, 0.9987, 0.6637], ["O", 0.8964, 0.7407, 0.7851], ["Hf", 0.3774, 0.8541, 0.8028], ["O", 0.6749, 0.3235, 0.9624], ["O", 0.8134, 0.1689, 0.7745], ["O", 0.9886, 0.9998, 0.9634], ["O", 0.9118, 0.509, 0.7963], ["O", 0.7826, 0.7023, 0.7316], ["O", 0.3357, 0.6737, 0.9603], ["O", 0.8154, 0.6719, 0.8405], ["O", 0.0471, 0.1067, 0.7815], ["O", 0.0035, 0.5231, 0.6662], ["O", 0.783, 0.9013, 0.7887], ["O", 0.3239, 0.1307, 0.8466], ["Hf", 0.6935, 0.7165, 0.8122], ["Zr", 0.9635, 0.1115, 0.8246], ["O", 0.8354, 0.1641, 0.961], ["O", 0.1631, 0.8366, 0.6645], ["O", 0.6607, 0.6534, 0.9046], ["Zr", 0.8174, 0.7928, 0.8783], ["Hf", 0.1104, 0.7524, 0.705], ["Hf", 0.3488, 0.3065, 0.9313], ["O", 0.7798, 0.1214, 0.8393], ["O", 0.8131, 0.6673, 0.6665], ["O", 0.4929, 0.4922, 0.9615], ["O", 0.1522, 0.2382, 0.724], ["Hf", 0.3485, 0.8682, 0.9358], ["O", 0.9883, 0.0094, 0.6655], ["O", 0.8421, 0.6647, 0.9636], ["O", 0.4999, 0.4911, 0.6654], ["Zr", 0.1545, 0.4815, 0.9241], ["O", 0.2981, 0.7918, 0.7203], ["O", 0.0851, 0.8962, 0.7276], ["O", 0.1361, 0.2515, 0.8477], ["O", 0.2499, 0.4535, 0.7758], ["O", 0.9491, 0.3036, 0.7216]]}, "definitions": "The barrier for holes is the channel's valence edge less the insulator's, and that for electrons is the insulator's conduction edge less the channel's. By our own rule, the glass's valence edge passes over one filled level for every 20 anions, which in oxides usually puts it 0.2 to 0.7 eV under the highest, and with nitrogen can put it further. Its conduction edge passes over up to as many empty levels that are spread over fewer than ten atoms.", "run_times": ["r²SCAN and HSE06 on the channel's crystal (8 atoms): 8 s on 16 vCPUs (Intel Xeon).", "melt, quench and vibrations of the glass with PET-MAD, 6 runs (99 atoms): 1,323 to 3,395 s each on 4 vCPUs (AMD EPYC, Intel Xeon).", "r²SCAN relaxation of the glass in the DFT code, 6 runs (99 atoms): 97 to 280 s each on 16 vCPUs (AMD EPYC, Intel Xeon).", "levels of the glass in the DFT code, once with HSE06 and twice with dielectric-dependent PBE0, 6 runs (99 atoms): 339 to 911 s each on 16 vCPUs (AMD EPYC, Intel Xeon).", "melt and quench of the insulator on the channel with PET-MAD, 10 runs (270 atoms): 706 to 2,338 s each on 16 vCPUs (AMD EPYC, Intel Xeon).", "r²SCAN relaxation of the stack in the DFT code, 10 runs (366 atoms): 215 to 580 s each on 16 vCPUs (AMD EPYC, Intel Xeon)."]}